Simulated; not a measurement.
{"formula": "BaZnSiO4", "space_group": "P6_3", "property": "pair of antisites", "of": {"defect": "Si and Zn on each other's sites", "charge": 0}, "method": {"name": "r²SCAN supercell, relaxed in a fixed cell", "program": "dft", "known_error": "It wasn't checked against measurement; in our tests larger cells changed it by up to 0.52 eV, and may change it by more where the two atoms aren't neighbours or leave their sites."}, "notes": ["Two nearby atoms of unlike elements, from among Ba, Si and Zn, were exchanged in a supercell of 126 atoms that repeats every 12.6 Å, and all atoms were relaxed in the fixed cell.", "Only the neutral defect was calculated, though in a crystal with a gap a charged one may cost less.", "An element's sites are numbered in the order in which the structure lists them.", "The remaining notes are on the crystal's structure and ground state.", "The gap in r²SCAN is typically 20 to 30% too narrow, by our tests."], "structure": {"cell": {"a": 9.097, "c": 8.727}, "sites": [["Ba", "2a", 0, 0, 0], ["Ba", "2b", "1/3", "2/3", 0.0291], ["Ba", "2b", "1/3", "2/3", 0.5301], ["Zn", "6c", 0.0107, 0.3299, 0.2171], ["Si", "6c", 0.0119, 0.3399, 0.8185], ["O", "6c", 0.0657, 0.3486, 0.9979], ["O", "6c", 0.0882, 0.2344, 0.7297], ["O", "6c", 0.0957, 0.5349, 0.757], ["O", "6c", 0.1945, 0.7616, 0.3009]], "relaxed_in": "r²SCAN", "starting_structure": "a calculated one from the Materials Project"}, "values": {"energy_to_exchange_two_nearby_atoms_eV": 2.17}, "ground_state": {"method": "r²SCAN", "program": "dft", "energy_above_hull_meV_per_atom": 10, "magnetic_order": "none"}, "notes_on_the_results": {"notes": ["The cheapest pair that stays exchanged is Si–Zn (3.48 Å), whose exchange takes 2.17 eV.", "The mean distance to the atoms that were nearest to each site goes from 1.63 to 1.95 Å with Zn on Si's site (4 O, which end at 1.89 to 2.13 Å) and from 1.94 to 1.63 Å with Si on Zn's site (4 O). The distances that shorten by 0.4 Å or more, to under 3.6 Å, are 2 Ba–O from 3.02 to 2.58 Å, 1 Ba–O from 3.57 to 2.97 Å, 2 Ba–O from 3.57 to 3.13 Å, 3 Ba–O from 3.86 to 3.36 Å, 1 Ba–O from 3.92 to 3.46 Å, 1 O–Zn from 4.13 to 3.59 Å and 5 more, which may include new bonds. In all, 5 O move by 0.6 to 0.8 Å.", "The crystal's gap in r²SCAN is 4.29 eV, and the swap leaves 4.0 electrons in it, about 0.3 eV above the valence band, and 4.0 electrons in it, about 0.7 eV above the valence band. Further filled levels lie up to about 0.2 eV above the valence band.", "The swap is set against the supercell relaxed without it, which lies 0.02 eV above the undistorted crystal. A learned potential (PET-OMat) finds the crystal itself ready to distort, which may be its own error, so DFT started from the undistorted crystal. Other minima weren't looked for, and one may be lower. Also relaxed: Si–Zn (3.24 Å), 0.08 eV higher; Si–Zn (3.13 Å), 0.09 eV higher; Si–Zn (3.12 Å), 0.19 eV higher; Ba2–Zn (3.42 Å), 0.27 eV higher; Ba1–Zn (3.85 Å), 1.00 eV higher; Ba3–Zn (4.06 Å), 1.14 eV higher; Ba3–Zn (3.54 Å), 1.23 eV higher; Ba2–Si (3.47 Å), 3.54 eV higher; Ba3–Si (3.88 Å), 5.52 eV higher; Ba3–Si (3.62 Å), 5.89 eV higher; Ba1–Si (3.43 Å), 5.91 eV higher. Ba1–Zn (3.51 Å) doesn't count, since on relaxing one of the two atoms goes back to its own site."]}, "run_times": {"this_property": ["The learned potential PET-OMat, relaxations of a supercell with an antisite pair (126 atoms, 13 defect positions): 4.1 min on 16 vCPUs (AMD EPYC).", "r²SCAN relaxation in a fixed cell, 14 runs (126 atoms, 4 k-points): from 68 s (10 steps) to 9.8 min (33 steps) on 16 vCPUs, summing to 50 min.", "r²SCAN single point, 30 runs (126 atoms): from 58 s to 4.5 min (both of those: 4 k-points, spin-polarised) on 16 vCPUs (Intel Xeon), summing to 50 min.", "r²SCAN single point, 2 runs (42 atoms): 28 s (12 k-points) and 46 s (3×3×3 k-mesh) on 4 vCPUs (Intel Xeon).", "Together these used 28 vCPU-hours.", "Its runs, timed or not, include those on the perfect crystal."]}}